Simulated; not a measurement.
{"series": "Au adatoms on Si(111), with different endings", "what_changes": "the surface's ending", "about": "These values are gathered from the members' own records, and the series may have further members that aren't given here. A pair of members is compared in the methods that have both. The methods disagree on it if two put it in opposite orders, each by more than any stated margin, and it's otherwise too close to tell if one is within that margin. Signs are counted likewise. A percentage is null where the mean size is within the margin. Agreement between methods doesn't show that they're right.", "quantities": [{"quantity": "adsorption energy, in eV", "methods_and_checks": ["Plane-wave PAW in the DFT code. Sites and paths were searched on a learned potential that was corrected to each member's first method, and were converged in every semilocal one, while any hybrid's values are single points. An adsorption energy is from the clean slab and the free atom, and is negative where the atom binds. Against 26 measured adsorption energies of metal atoms, nearly all on metals, r²SCAN+rVV10's median error is 26% (0.53 eV; always guessing the measured median gives 15%), and it binds too strongly in 21. That misses our mark of 10%."], "members": [{"member": "Si(111), with one CH₃ on each top Si atom", "note": "Its own record lists a doubt, and the adatom is only metastable on the surface. A rearranged structure has an adsorption energy of -1.80 eV in r²SCAN+rVV10. The search's lowest site opens no bond of the surface's caps. A separate start, with the atom inside one of the surface's bonds to H, ended with one C–H bond open, 0.28 eV higher in r²SCAN+rVV10. That is only a local minimum, and other such structures, which can be far lower, weren't sought.", "r²SCAN+rVV10": -0.651, "PBEsol": -1.221, "HSE06+D3(BJ)": -0.42}, {"member": "Si(111), with one Cl on each top Si atom", "note": "Its own record lists a doubt, and the adatom is only metastable on the surface.", "r²SCAN+rVV10": -0.96, "rev-vdW-DF2": -0.739, "PBEsol": -1.352, "HSE06+D3(BJ)": -0.636}, {"member": "Si(111), with one F on each top Si atom", "note": "Its own record lists a doubt, and the adatom is only metastable on the surface. A rearranged structure has an adsorption energy of -1.40 eV in r²SCAN+rVV10.", "r²SCAN+rVV10": -1.095, "rev-vdW-DF2": -0.95, "PBEsol": -1.465, "HSE06+D3(BJ)": -0.639}, {"member": "Si(111), with one H on each top Si atom", "note": "Its own record lists a doubt. Its lowest site has opened a bond of the surface's caps.", "r²SCAN+rVV10": -1.614, "rev-vdW-DF2": -1.375, "PBEsol": -1.764, "HSE06+D3(BJ)": -1.284}], "agreement": {"margin": 0.02, "all methods": {"on_each_member's_sign": {"agree": 4, "disagree": 0}, "on_each_pair's_order": {"agree": 5, "disagree": 0, "too_close_to_tell": 1}}, "PBEsol against r²SCAN+rVV10": {"on_each_member's_sign": {"agree": 4, "disagree": 0}, "on_each_pair's_order": {"agree": 6, "disagree": 0}, "mean_difference": -0.371, "mean_absolute_difference_as_percent_of_the_mean_size": 34.3, "mean_absolute_difference_in_changes_between_members_as_percent_of_their_mean_size": 42.4}, "HSE06+D3(BJ) against r²SCAN+rVV10": {"on_each_member's_sign": {"agree": 4, "disagree": 0}, "on_each_pair's_order": {"agree": 5, "disagree": 0, "too_close_to_tell": 1}, "mean_difference": 0.335, "mean_absolute_difference_as_percent_of_the_mean_size": 31.0, "mean_absolute_difference_in_changes_between_members_as_percent_of_their_mean_size": 22.5}, "rev-vdW-DF2 against r²SCAN+rVV10": {"on_each_member's_sign": {"agree": 3, "disagree": 0}, "on_each_pair's_order": {"agree": 3, "disagree": 0}, "mean_difference": 0.202, "mean_absolute_difference_as_percent_of_the_mean_size": 16.5, "mean_absolute_difference_in_changes_between_members_as_percent_of_their_mean_size": 14.4}}}, {"quantity": "barrier for hopping, in the easiest direction, in eV", "methods_and_checks": ["Plane-wave PAW in the DFT code. Sites and paths were searched on a learned potential that was corrected to each member's first method, and were converged in every semilocal one, while any hybrid's values are single points. A barrier for hopping is the highest saddle on the lowest route that was found from the adatom's lowest site to a copy of it, less that site's energy. On flat faces, mostly of metals, r²SCAN+rVV10's barriers have a median error of 26% against 87 measurements, which misses our mark of 20%. Only 9 of them weren't on metals."], "members": [{"member": "Si(111), with one Cl on each top Si atom", "note": "Its own record lists a doubt, and the adatom is only metastable on the surface.", "r²SCAN+rVV10": 0.177, "rev-vdW-DF2": 0.238, "PBEsol": 0.31, "HSE06": 0.127}, {"member": "Si(111), with one H on each top Si atom", "note": "Its own record lists a doubt. Its lowest site has opened a bond of the surface's caps.", "r²SCAN+rVV10": 0.551, "rev-vdW-DF2": 0.576, "PBEsol": 0.336, "HSE06": 0.652}], "agreement": {"margin": 0.02, "all methods": {"on_each_member's_sign": {"agree": 2, "disagree": 0}, "on_each_pair's_order": {"agree": 1, "disagree": 0}}, "rev-vdW-DF2 against r²SCAN+rVV10": {"on_each_member's_sign": {"agree": 2, "disagree": 0}, "on_each_pair's_order": {"agree": 1, "disagree": 0}, "mean_difference": 0.043, "mean_absolute_difference_as_percent_of_the_mean_size": 11.8, "mean_absolute_difference_in_changes_between_members_as_percent_of_their_mean_size": 9.6}, "PBEsol against r²SCAN+rVV10": {"on_each_member's_sign": {"agree": 2, "disagree": 0}, "on_each_pair's_order": {"agree": 1, "disagree": 0}, "mean_difference": -0.041, "mean_absolute_difference_as_percent_of_the_mean_size": 47.8, "mean_absolute_difference_in_changes_between_members_as_percent_of_their_mean_size": 93.0}, "HSE06 against r²SCAN+rVV10": {"on_each_member's_sign": {"agree": 2, "disagree": 0}, "on_each_pair's_order": {"agree": 1, "disagree": 0}, "mean_difference": 0.0255, "mean_absolute_difference_as_percent_of_the_mean_size": 20.7, "mean_absolute_difference_in_changes_between_members_as_percent_of_their_mean_size": 40.4}}}]}